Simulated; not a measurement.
{"property": "capture of carriers at a defect's level", "host": "wurtzite GaN", "formula": "GaN", "space_group": "P6_3mc", "defect": "F on a site of N next to Ge on a site of Ga", "symbol": "F_N–Ge_Ga", "level": "(+3/+2)", "series": ["Capture at the levels of F_N–Ge_Ga in wurtzite GaN", "Capture at the (+3/+2) level of F_N in wurtzite GaN, alone and with a neighbouring defect", "Capture at the (+3/+2) level of Ge_Ga in wurtzite GaN, alone and with a neighbouring defect"], "method": "Every value is calculated by DFT, and not measured, in our plane-wave PAW DFT code. Each is under its method's name: the screened hybrid HSE06; DD-r²SCAN, which is r²SCAN with a share of 1/ε∞ = 0.184 of unscreened exact exchange; the middle-range hybrid HISS; or plain r²SCAN, whose gap is too narrow. The cell has 156 sites, on r²SCAN's lattice, with one mean-value k-point and smooth cutoffs centred on 510 eV (HSE06 and HISS) and 570 eV (DD-r²SCAN and r²SCAN). Each charge's start came from a search of many sites, shapes and spins in r²SCAN and HSE06, on an earlier build. HSE06 relaxed those starts. To find two states that a downhill path joins, one charge's structure is then given the other charge and relaxed. Each method relaxed both states at those spins, and followed each along the line through the minima, with closed shells kept unpolarised. Lower electronic states were searched for at both minima's structures, and not at the other points. The points take a looser SCF tolerance than the default, which moved a test's energy by under 0.2 meV. Where the carrier leaves its orbital on the defect, the difference of the two curves is extended as a straight line. Levels have Kumagai and Oba's correction (Phys. Rev. B 89, 195205), and count from that method's own band edges. The ions beyond the cell are added, as a second vibration that a point charge displaces, to the relaxation energies, Huang–Rhys factors, light, barriers and cross-sections. Cross-sections follow Alkauskas, Yan and Van de Walle (Phys. Rev. B 90, 075202), on each method's anharmonic curves. All take HSE06's electron–phonon coupling with the bands within 26 meV of the edge, uncorrected for the cell's charge, and a point charge's Sommerfeld factor at HSE06's harmonic mean mass. That analysis is by our own code. There is no spin–orbit coupling, dispersion term, vibrational entropy or narrowing of the gap by vibrations.", "lab_check": {"result": "This kind missed most of the marks that were set before it was compared with measurements. Only its levels passed. The figures are HSE06's, mostly for Si, Ge and GaN, and no gate oxide or silicon nitride was checked.", "levels": "Passed in HSE06 and DD-r²SCAN, and missed in the other two. 55 of 57 were found, and missed by 0.13 eV on average (10% of the gap), and by up to 0.67. DD-r²SCAN's missed by 0.13, HISS's by 0.18 and r²SCAN's by 0.28. Differences within a host missed by 0.14 eV, which is 90% of their mean size, though those over 0.2 eV had the right sign in 93% of pairs. The only three in oxides (Ga₂O₃ and ZnO) were all about 0.4 eV too shallow (34 to 71% of their depth). HSE06's gaps of GaN and AlN are 8% too narrow, and the other hybrids' 5 to 16% too wide. Oxides' gaps may be further off.", "relaxation_energies": "Missed. 20 were too large by 0.17 eV on average (53% of the measured mean), as an offset and not a factor, and the other hybrids' were larger still. In GaN about 0.07 eV of that comes from how the measured ones are defined. Changes within a host were good to 28%, and those over 0.1 eV had the right sign in 96% of pairs. Ten phonon energies were 37% too low, largely as they leave out the ions beyond the cell.", "light": "Missed. All 16 energies were too low, by 0.45 eV on average (17%; DD-r²SCAN's missed by 12% and HISS's by 11%) and by up to 1.3 in ZnO, though changes over 0.2 eV within a host all had the right sign. Ten widths in GaN were within 11% on average, but their order was unreliable.", "cross_sections": "Missed badly. 30 of 44 got a value. The 16 that release under three times their relaxation energy were off by a median factor of 10, and by up to 10⁵. The other 14 were off by a median factor of about 6,000, and by up to 10¹⁰ or more, nearly all too low, as were all 7 at attractive centres.", "barriers": "Missed. The cross-sections' own had a value for only 11, which missed by 0.02 eV on average, or as much as their size. Of the 16 classical barriers on the curves, 8 were under 0.1 eV, and the rest were 0.12 to 2.3 eV. So a high barrier or a small cross-section here doesn't show that the real capture is slow."}, "known_error": "A random sample, of 69 levels of 25 defects, was repeated in HSE06 in a cell about twice as large, at one k-point. In gaps over 2 eV the levels moved by 0.3% of the gap on average, the relaxation energies by 1.5% of their mean and the barriers by 5% of theirs. In narrower gaps those were 1.3%, 7% and 27%, the last mostly in a few cases. Cross-sections typically moved under twofold, but at worst by over 10⁵ (in Ge). By the later, fuller set of those repeats, about one in nine distances between the minima, and one in seven Huang–Rhys factors, moved by 10% or more. Searching 26 crossings in all coordinates changed their barriers by about 20% of their mean, and lowered 5 by over 0.1 eV. In a small cell, VASP's HSE06 repeated 172 sums of the two relaxation energies to 0.3% of their mean in the wider gaps, and to 0.5% in the narrower. In one more it ended in another electronic state, and was 55% higher. A barrier that rests on an extended curve is rough. Searching 61 defects again, with three times the random moves, found a lower state at 7 of their 183 stable charges (4%).", "definitions": "Q is the mass-weighted distance along the straight line from the higher charge's minimum (x = 0) to the lower's (x = 1). A charge's relaxation energy is its energy at the other's structure above its own minimum. Its phonon energy is from the cell's curvature along Q about that minimum, and its Huang–Rhys factor counts the phonons in its relaxation. A barrier on the curves is the least classical energy at which the two states meet, with the carrier at its band's edge. Tunnelling or a crossing off the line can make a real activation energy far lower, and a repulsive centre's field adds to it. Marcus's is (released − λ)²/4λ, for the mean relaxation energy λ, where the two are within twofold. A capture is inverted if it releases more than the final charge's relaxation energy. Light's energies are vertical ones, between the level and that band's edge. They're given where they lie in the gap and both charges keep the carrier on the defect, and don't show that it glows. A width is at half height, for a Gaussian. It takes one vibration along the line for all those in the cell, and so is narrower than they would give wherever soft and stiff ones both take part. A cross-section is for direct capture by many phonons alone, into one final structure, and is the coefficient over √(3kT/m), with the density-of-states mass. It leaves out capture through excited or hydrogen-like states, other vibrations, Auger capture and light, so a real one can be far larger. The carrier is taken to be in its band, though many oxides trap holes by themselves. A host's atom between the sites, with an empty site beside it, has sometimes just swung aside by about 1 Å, with its bonds whole. A small v is a vacancy.", "notes_with_values_in_HSE06_unless_they_name_another_method": ["Some of these results are doubtful; see the notes after them."], "band_gap_eV": {"HSE06": 3.21, "DD-r²SCAN": 3.69, "HISS": 4.06, "r²SCAN": 2.36}, "level_above_valence_band_eV": {"HSE06": 1.53, "DD-r²SCAN": 1.65, "HISS": 1.94, "r²SCAN": 0.87}, "distance_between_the_minima_u½Å": {"HSE06": 3.96, "DD-r²SCAN": 4.03, "HISS": 4.1, "r²SCAN": 3.83}, "longest_move_of_an_atom_Å": {"HSE06": 0.79, "DD-r²SCAN": 0.8, "HISS": 0.82, "r²SCAN": 0.76}, "part_of_each_relaxation_energy_from_ions_beyond_the_cell_eV": 0.14, "states": [{"charge": 3, "net_spin_μB": 0, "structure_in_HSE06": "One Ge lies on a 4-fold site of Ga, with 3 N at 1.82 to 1.83 Å and 1 F at 1.98 Å. One F lies on a 4-fold site of N, with 1 Ge at 1.98 Å, 3 Ga at 2.33 to 2.44 Å and 3 N at 2.95 to 2.97 Å. Those two atoms are 1.97 Å apart.", "relaxation_energy_eV": {"HSE06": 1.43, "DD-r²SCAN": 1.45, "HISS": 1.57, "r²SCAN": 1.28}, "phonon_energy_meV": {"HSE06": 35, "DD-r²SCAN": 35, "HISS": 37, "r²SCAN": 33}, "Huang_Rhys_factor": {"HSE06": 39.0, "DD-r²SCAN": 39.0, "HISS": 41.0, "r²SCAN": 36.0}}, {"charge": 2, "net_spin_μB": 1, "structure_in_HSE06": "One Ge lies on a 4-fold site of Ga, with 3 N at 1.88 to 1.89 Å. One F lies 0.57 Å from a 4-fold site of N, with 3 Ga at 2.07 to 2.10 Å and 1 Ge at 2.65 Å. Those two atoms are 2.65 Å apart.", "relaxation_is_a_rough_one_from_an_extended_curve_in": "HSE06, DD-r²SCAN, HISS and r²SCAN", "relaxation_energy_eV": {"HSE06": 1.67, "DD-r²SCAN": 1.93, "HISS": 2.07, "r²SCAN": 1.56}, "phonon_energy_meV": {"HSE06": 32, "DD-r²SCAN": 33, "HISS": 33, "r²SCAN": 32}, "Huang_Rhys_factor": {"HSE06": 49.0, "DD-r²SCAN": 56.0, "HISS": 59.0, "r²SCAN": 46.0}}], "electron_capture": {"reaction": "F_N–Ge_Ga(+3) + e⁻ → F_N–Ge_Ga(+2)", "centre": "attractive", "energy_released_eV": {"HSE06": 1.68, "DD-r²SCAN": 2.04, "HISS": 2.12, "r²SCAN": 1.5}, "barrier_rests_on_an_extended_curve_in": "HSE06, DD-r²SCAN, HISS and r²SCAN", "barrier_on_the_curves_eV": {"HSE06": 0.0, "DD-r²SCAN": 0.0, "HISS": 0.0, "r²SCAN": 0.0}, "Marcus's_barrier_eV": {"HSE06": 0.0, "DD-r²SCAN": 0.02, "HISS": 0.01, "r²SCAN": 0.0}, "absorbed_light_that_frees_the_carrier_eV": {"HSE06": 3.12, "DD-r²SCAN": 3.48, "HISS": 3.69}, "doubts_on_the_cross_section": "A value over 2.1e-13 cm² passes what s-wave scattering allows at 300 K, so it only shows that the capture is very fast.", "direct_multiphonon_cross_section_at_300_K_cm²": {"HSE06": 4.5e-12, "DD-r²SCAN": 4.1e-12, "HISS": 4.2e-12, "r²SCAN": 4.1e-12}, "its_range_among_the_hybrids_in_decades": 0.0, "in_HSE06": {"coupling_eV_per_u½Å": 0.11, "coupling_taken_at": "F_N–Ge_Ga(+2)", "Sommerfeld_factor_at_300_K": 22.0, "coefficient_at_300_K_cm³_per_s": 0.00012, "cross_section_cm²": {"150 K": 1.1e-11, "450 K": 2.6e-12}, "its_activation_energy_near_300_K_eV": -0.03}}, "hole_capture": {"reaction": "F_N–Ge_Ga(+2) + h⁺ → F_N–Ge_Ga(+3)", "centre": "repulsive", "energy_released_eV": {"HSE06": 1.53, "DD-r²SCAN": 1.65, "HISS": 1.94, "r²SCAN": 0.87}, "barrier_on_the_curves_eV": {"HSE06": 0.0, "DD-r²SCAN": 0.01, "HISS": 0.04, "r²SCAN": 0.05}, "Marcus's_barrier_eV": {"HSE06": 0.0, "DD-r²SCAN": 0.0, "HISS": 0.0, "r²SCAN": 0.05}, "emitted_light_eV": {"HSE06": 0.1, "DD-r²SCAN": 0.21, "HISS": 0.36}, "no_cross_section": "No usable electron–phonon coupling was obtained."}, "agreement_between_methods": {"the_level_lies": {"in the gap's lower half": "HSE06, DD-r²SCAN, HISS and r²SCAN"}, "the_lower_barrier_on_the_curves_is": {"neither, within 0.05 eV or both too high": "HSE06, DD-r²SCAN and HISS", "the electron's": "r²SCAN"}, "the_electron's_capture_is": {"inverted": "HSE06, DD-r²SCAN and HISS", "not inverted": "r²SCAN"}, "the_hole's_capture_is": {"inverted": "HSE06, DD-r²SCAN and HISS", "not inverted": "r²SCAN"}, "range_of_λ_among_the_hybrids_as_percent_of_its_mean": 16}, "atoms_in_HSE06": {"orbital_that_takes_the_carrier": "By Löwdin's projections at x = 0.43 and one k-point, which can make like atoms differ, it has 39% on Ge1 (mostly p), 7% on N3 (mostly p), 7% on N2 (mostly p), 7% on N1 (mostly p) and 6% on F1 (mostly p), and 5% on the half of the atoms that is furthest from the defect.", "bonds_and_near_distances_that_change_most_Å_from_+3_to_+2": ["Ge1–F1 1.975 → 2.654", "Ga3–F1 2.443 → 2.102", "Ga2–F1 2.333 → 2.066", "Ga1–F1 2.332 → 2.067", "N1–Ge1 1.820 → 1.883", "N2–Ge1 1.820 → 1.883"], "columns": "atom | place at x = 0, in Å from the defect's middle | move to x = 1, in Å | moments at x = 0 and 1, in μB | Bader charges likewise", "nearest_atoms": ["Ge1 | -0.81 0.47 0.31 | 0.09 -0.05 -0.02 | 0.00 0.43 | 2.16 1.57", "F1 | 0.81 -0.47 -0.31 | 0.63 -0.37 -0.29 | 0.00 0.07 | -0.83 -0.85", "N1 | -2.15 -0.54 -0.39 | -0.06 0.02 0.01 | 0.00 0.09 | -1.66 -1.65", "N2 | -0.61 2.14 -0.39 | -0.04 0.04 0.01 | 0.00 0.09 | -1.66 -1.65", "N3 | -0.62 0.36 2.13 | -0.04 0.03 0.05 | 0.00 0.10 | -1.66 -1.65", "Ga1 | 0.98 -2.70 0.33 | 0.03 0.06 -0.04 | 0.00 0.02 | 1.68 1.72", "Ga2 | 2.83 0.50 0.34 | -0.03 -0.06 -0.04 | 0.00 0.02 | 1.68 1.72", "Ga3 | 0.99 -0.57 -2.75 | 0.03 -0.02 0.10 | 0.00 0.01 | 1.68 1.72"]}, "curves_in_HSE06": {"columns": "x | Q in u½Å | the cell's energy in eV above its own minimum, of F_N–Ge_Ga(+3) | of F_N–Ge_Ga(+2). Brackets mark a point that the curve leaves out, as one charge's electrons are changing their state there or before it, and a dash one that wasn't obtained.", "points": ["-0.71 | -2.79 | 2.689 | (3.903)", "-0.58 | -2.29 | 1.478 | (2.732)", "-0.43 | -1.72 | 0.667 | (1.954)", "-0.28 | -1.11 | 0.228 | (1.532)", "0.00 | 0.00 | 0.000 | (1.236)", "0.14 | 0.57 | 0.038 | (1.109)", "0.29 | 1.13 | 0.139 | 0.886", "0.43 | 1.70 | 0.287 | 0.609", "0.57 | 2.26 | 0.479 | 0.354", "0.71 | 2.83 | 0.711 | 0.159", "0.86 | 3.39 | 0.981 | 0.040", "1.00 | 3.96 | 1.290 | 0.000", "1.27 | 5.02 | 1.968 | 0.135", "1.57 | 6.21 | 2.857 | 0.591", "1.88 | 7.44 | (3.914) | 1.400", "2.21 | 8.72 | (5.158) | 2.602"]}, "host_crystal": {"primitive_cell_Å": ["3.1839 0.0000 0.0000", "-1.5920 2.7574 0.0000", "0.0000 0.0000 5.1846"], "supercell_matrix": [[3, -1, 1], [-2, -3, 2], [1, -2, -2]], "nearest_image_Å": 12.6, "means_over_directions_in_r²SCAN": {"optical_permittivity": 5.43, "static_permittivity": 9.95, "mean_longitudinal_optical_phonon_meV": 91}, "masses_of_one_band_and_valley_in_HSE06": {"electron": {"density_of_states": 0.2, "harmonic_mean": 0.2}, "hole": {"density_of_states": 1.4, "harmonic_mean": 0.51}}}, "notes_on_the_results": {"notes_with_values_in_HSE06_unless_they_name_another_method": ["F_N–Ge_Ga(+2) is never the lowest charge (a negative U), by at least 0.06 eV: +3 and +1 are equal at 1.48 eV from the valence band's edge.", "In the search for starts this pair at +3 and +2 lay above its separated parts at every Fermi level, so there it isn't bound, and would last only while they can't move.", "In HSE06, DD-r²SCAN, HISS and r²SCAN an atom moves by over 0.6 Å, so one straight vibration describes the change only roughly.", "In HISS the curves leave out one or more points at or between the minima, from where the energy or slope breaks from their trend, so barriers beyond that are less sure."]}, "run_times": ["HSE06 relaxation and search for lower electronic states in our DFT code, 3 runs (156 atoms): 21 to 26 s each on one H100.", "HSE06 in our DFT code: both charges' relaxations, the points of both curves, and the searches for lower electronic states (156 atoms): 208 s on one H100.", "HSE06 relaxation of the perfect supercell, and band edges in the primitive cell, in our DFT code (156 atoms): 16 s on one H200.", "HSE06 electron–phonon couplings with the band edges in our DFT code (156 atoms): 132 s on one H100.", "DD-r²SCAN in our DFT code: both charges' relaxations, the points of both curves, and the searches for lower electronic states (156 atoms): 258 s on one H100.", "DD-r²SCAN relaxation of the perfect supercell, and band edges in the primitive cell, in our DFT code (156 atoms): 23 s on one H200.", "HISS in our DFT code: both charges' relaxations, the points of both curves, and the searches for lower electronic states (156 atoms): 255 s on one H100.", "HISS relaxation of the perfect supercell, and band edges in the primitive cell, in our DFT code (156 atoms): 27 s on one H200.", "r²SCAN in our DFT code: both charges' relaxations, the points of both curves, and the searches for lower electronic states (156 atoms): 1,037 s on 32 vCPUs (AMD EPYC 9755).", "r²SCAN relaxation of the perfect supercell, and band edges in the primitive cell, in our DFT code (156 atoms): 24 s on 32 vCPUs (AMD EPYC)."]}